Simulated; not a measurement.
{"formula": "C18H14Cl4CuN4O10", "space_group": "P-1", "property": "magnetic ground state among collinear orders", "method": {"name": "r²SCAN+rVV10", "program": "dft", "known_error": "On insulators without a U in our tests, it told rightly whether a magnet has a net moment or is an antiferromagnet in 124 of 135, missed measured ordered moments by 0.4 μB on average, and gave an order to 9 of 22 that really have none. Its competing phases and elements may have used any of our builds. Put on one zero, their energies agreed within 0.13 meV per atom in nine of ten, but about one magnetic run in fifty ended in another state."}, "notes": ["The moments are spins alone, and a site's is that within a sphere whose radius is about 0.4 of its atom's shortest bond.", "A label such as O1 counts that element's sites, in the structure's order.", "r²SCAN binds monovalent Cu in oxides too weakly against divalent Cu and the metal, by about 0.1 eV for each Cu atom in our test against measurement. So it makes Cu₂O unstable against CuO and Cu, though the real one is stable. r²SCAN binds monovalent Cu in halides too weakly against divalent Cu and the metal, by 0.3 to 0.5 eV for each Cu atom in our tests against measurement. So it makes the real CuCl, CuBr and CuI unstable, and halides with less Cu too stable.", "Without a U, the gap in r²SCAN+rVV10 of a compound with moments on an open d shell can be several times too narrow."], "caution": "Some of these results are doubtful; see the notes after them.", "structure": {"cell": {"a": 8.08, "b": 8.521, "c": 9.115, "alpha": 68.8, "beta": 69.87, "gamma": 69.06}, "sites": [["Cu", "1a", 0, 0, 0], ["C", "2i", 0.1046, 0.1683, 0.4707], ["C", "2i", 0.154, 0.6654, 0.9683], ["C", "2i", 0.1914, 0.6694, 0.1178], ["C", "2i", 0.2241, 0.5129, 0.9206], ["C", "2i", 0.2726, 0.9609, 0.3485], ["C", "2i", 0.2986, 0.5218, 0.2034], ["C", "2i", 0.3383, 0.3609, 0.0026], ["C", "2i", 0.3325, 0.9286, 0.4818], ["C", "2i", 0.3835, 0.3688, 0.1506], ["O", "2i", 0.0532, 0.8078, 0.8982], ["O", "2i", 0.1193, 0.8127, 0.1568], ["O", "2i", 0.2803, 0.056, 0.8374], ["O", "2i", 0.4039, 0.2204, 0.9669], ["O", "2i", 0.4915, 0.2399, 0.2168], ["N", "2i", 0.1305, 0.1098, 0.345], ["N", "2i", 0.2261, 0.0599, 0.5549], ["H", "2i", -0.0002, 0.28, 0.5022], ["H", "2i", 0.0533, 0.1635, 0.2607], ["H", "2i", 0.24, 0.0731, 0.659], ["H", "2i", 0.3167, 0.1342, 0.8703], ["H", "2i", 0.3176, 0.8926, 0.257], ["H", "2i", 0.3803, 0.9475, 0.8439], ["H", "2i", 0.4383, 0.8252, 0.5325], ["Cl", "2i", 0.177, 0.5057, 0.7524], ["Cl", "2i", 0.3355, 0.524, 0.3783]], "relaxed_in": "r²SCAN+rVV10", "starting_structure": "a measured one from the Crystallography Open Database"}, "values": {"magnetic_order": "ferromagnetic", "kind_of_order_is_decided_in_this_method": false, "net_moment_μB_per_formula_unit": 1.0, "magnetisation_T": 0.022, "site_moments_μB": {"Cu": 0.72, "O1": 0.04, "O2": 0.05}}, "ground_state": {"method": "r²SCAN+rVV10", "program": "dft", "energy_above_hull_meV_per_atom": 272}, "notes_on_the_results": {"notes": ["Its volume ends 6% smaller than in the measured structure from which it began. The calculation leaves out thermal and zero-point expansion.", "The magnetic order is undecided, since the lowest states are too close to rank with confidence. One of them has opposed spins and no net moment, and the values are for another. The spins lie 8.1 Å or more apart and hardly couple, so they would be paramagnetic at all but the lowest temperatures.", "This is the lowest state found from nine collinear starts. With the full k-points, and relaxed only where that promised a gain, the best other state, in which the share of Cu–Cu pairs that are opposed is all at 8.08 Å, none at 8.52 Å and none at 9.11 Å, lies within 0.1 meV per Cu of it."]}}